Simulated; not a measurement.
{"formula": "YAsSe", "space_group": "Pnma", "property": "pair of antisites", "of": {"defect": "As and Y on each other's sites", "charge": 0}, "method": {"name": "r²SCAN supercell, relaxed in a fixed cell", "program": "dft", "known_error": "It wasn't checked against measurement; in our tests larger cells changed it by up to 0.52 eV, and may change it by more where the two atoms aren't neighbours or leave their sites."}, "notes": ["Two nearby atoms of unlike elements, from among As and Y, were exchanged in a supercell of 96 atoms that repeats every 11.1 Å, and all atoms were relaxed in the fixed cell."], "caution": "Some of these results are doubtful; see the notes after them.", "values": {"energy_to_exchange_two_nearby_atoms_eV": 4.47}, "structure": {"cell": {"a": 17.545, "b": 3.896, "c": 3.943}, "sites": [["Y", "4c", 0.1398, 0.25, 0.2339], ["As", "4c", 0.0019, 0.25, 0.711], ["Se", "4c", 0.3126, 0.25, 0.2363]], "relaxed_in": "r²SCAN", "starting_structure": "a calculated one from the Materials Project"}, "ground_state": {"method": "r²SCAN", "program": "dft", "energy_above_hull_meV_per_atom": 0, "magnetic_order": "none"}, "notes_on_the_results": {"notes": ["The cheapest pair is As–Y (3.07 Å), whose exchange takes 4.47 eV.", "The mean distance to the atoms that were nearest to each site goes from 2.56 to 2.85 Å with Y on As's site (2 As) and from 3.02 to 3.08 Å with As on Y's site (1 Y, 3 As and 5 Se, which end at 2.45 to 3.75 Å). Those atoms are each site's nearest before the swap, and needn't be so afterwards. The distances that shorten by 0.4 Å or more, to under 3.6 Å, are 2 Se–Y from 3.79 to 2.89 Å, 1 As–Y from 3.94 to 3.08 Å, 1 As–As from 3.18 to 2.45 Å and 2 As–Se from 2.89 to 2.48 Å. In all, 1 As and 1 Y move by 1.0 to 1.1 Å.", "The defect shifts the Fermi level of so small a cell, so the energy can lie 0.5 eV above a lone defect's.", "The final run's finer k-points raised the swap's energy by 0.28 eV, which is included. A learned potential (PET-OMat) gave DFT its first guesses, and found no other low minimum by pushing the atoms around this pair, leaving aside any in which it goes back. Also relaxed: As–Y (3.18 Å), 0.06 eV higher; As–Y (3.17 Å), 0.16 eV higher. Part of that comparison is only on the relaxation's coarser k-points.", "The remaining notes are on the crystal's structure and ground state.", "The ground state's bands, in r²SCAN, touch or overlap only slightly, and that functional can close a real gap."]}, "run_times": {"this_property": ["The learned potential PET-OMat, relaxations of a supercell with an antisite pair (96 atoms, 3 defect positions): 60 s on 16 vCPUs (AMD EPYC).", "r²SCAN relaxation in a fixed cell, 4 runs (96 atoms, 4 k-points): from 79 s (11 steps) to 2.2 min (8 steps) on 16 vCPUs (Intel Xeon), summing to 6.5 min.", "r²SCAN single point, 8 runs (96 atoms): from 59 s (4 k-points, spin-polarised) to 6.4 min (32 k-points) on 16 vCPUs, summing to 19 min.", "r²SCAN single point, 2 runs (12 atoms): 9 s (32 k-points) and 31 s (256 k-points) on 4 vCPUs (Intel Xeon).", "Together these used 7.2 vCPU-hours.", "Its runs, timed or not, include those on the perfect crystal."]}}